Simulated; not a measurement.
{"formula": "Nb2O5", "space_group": "C2/m", "property": "point defect", "of": {"defect": "F on O's site", "site": ["O", "4i", 0.1487, 0, 0.512]}, "method": {"name": "DD-RSH-CAM supercell at one k-point, with the atoms relaxed from where r²SCAN left them after a search in PBEsol, and corrected for its size, with r²SCAN's changes of energy in a larger supercell of 140 atoms", "program": "VASP 6.6.1, with our DFT code for the band gap and the permittivities, and pydefect 0.10.1 for the correction", "known_error": "Seventeen donors' levels were 0.19 eV from measured ones on average, but the six deeper than 0.1 eV were 0.4 off and the worst 1.7; those tests had no larger supercell and no relaxation in the hybrid."}, "notes": ["Only the nearest neighbours are listed, so longer bonds may be left out. An element's sites are numbered in the order in which the structure lists them.", "The remaining notes are on the crystal's structure and ground state.", "The gap in r²SCAN is typically 20 to 30% too narrow, by our tests."], "caution": "Some of these results are doubtful; see the notes after them.", "values": {"host_band_gap_eV": 5.03, "stable_charges": [1, 0], "further_charges_may_be_stable": true, "transition_levels": [{"charges": "+1/0", "above_valence_band_eV": 4.34, "below_conduction_band_eV": 0.69}], "capture_of_a_carrier": {"charge_before": 0, "captures": "hole", "zero_phonon_line_eV": 4.34, "relaxation_energy_eV": 0.89, "mean_phonon_energy_meV": 101, "huang_rhys_factor": 8.8, "classical_barrier_to_nonradiative_capture_eV": 3.34, "emission_peak_if_radiative_eV": 3.45, "emission_width_at_300_K_eV": 0.72}}, "structure": {"cell": {"a": 12.895, "b": 3.824, "c": 3.983, "beta": 90.7}, "sites": [["Nb", "4i", 0.1463, 0, 0.0664], ["O", "2a", 0, 0, 0], ["O", "4i", 0.1487, 0, 0.512], ["O", "4i", 0.3152, 0, 0.996]], "relaxed_in": "r²SCAN", "starting_structure": "a calculated one from the Materials Project"}, "ground_state": {"method": "r²SCAN", "program": "our DFT code", "energy_above_hull_meV_per_atom": 8, "magnetic_order": "none"}, "notes_on_the_results": {"notes": ["Charges from +1 to −1 were calculated, in a supercell of 63 atoms whose images lie 9.5 Å apart. There, at one mean-value k-point, away from Γ, VASP relaxed 23 defect structures with PBEsol, and then, with r²SCAN, the best at each charge that the defect held. A relaxation stops, often at its first step in the second functional, once it is predicted to gain under 4 meV more in the first or 8 meV in the second, and that gain is counted. One that runs out of steps may have up to 50 meV left. The size correction (after Kumagai and Oba) uses a static permittivity of 12 to 27 by axis. Each of three sites of O had its own search through the charges. The numbers here are for the site O2, on which the defect costs least in r²SCAN, to within 0.05 eV, at a charge of 0.", "VASP then relaxed the perfect cell and two of the defect's structures in DD-RSH-CAM, on the same lattice. The perfect cell's atoms moved by up to 0.05 Å, which gained 0.28 eV, and the defect's structures were given the same moves beforehand. The valence-band top is the perfect cell's highest level, moved by r²SCAN's step from its k-point to the true top. The gap of 5.03 eV is DD-RSH-CAM's by our DFT code on r²SCAN's structure, plus the 0.16 eV by which relaxing widened it at the cell's k-point. DD-RSH-CAM's share of exact exchange falls from 100% at short range to 21% at long range, which is the inverse of the crystal's electronic permittivity, and is half way between at 0.4 Å. Where a band edge is made of d levels whose shell isn't full, DD-RSH-CAM's gap can be far too wide: by 1 to 3 eV in the monoxides from MnO to NiO (Liu et al., 2020, J. Phys.: Condens. Matter 32, 015502). In our tests it is 0.7 eV too wide in TiO₂, whose shell is empty, and in LiCoO₂, whose cobalt has no moment, it is 6.5 eV where HSE06 gives 4.2.", "With r²SCAN, VASP also relaxed the states that are stable or nearly so in a larger supercell, of 140 atoms whose images lie 12.9 Å apart, and corrected them likewise. That changed their energies by +0.04 eV at +1 and −0.15 eV at 0. DD-RSH-CAM wasn't run in that cell, and its energies at those charges are given the same changes. A still larger cell might move a level by up to as much again, either way.", "As the Fermi level rises through the gap, the defect's charge goes from +1 to 0. (+1/0) lies 4.34 eV above the valence-band top and 0.69 eV below the conduction-band bottom. No negative state was found to be stable in the gap (but no starting structure put a second electron into the first one's distortion).", "Counting from the valence-band top, the study from r²SCAN's energies, in HSE06's gap of 3.7 eV, has (+1/0) at 3.49 eV. That puts (+1/0) 0.23 eV below HSE06's conduction-band bottom. That study's energy at a charge of 0 isn't plain r²SCAN's, whose self-interaction tends to spread a carrier. The trapped electron's energy is taken from its orbital, as calculated in the same structure without that carrier. Not all of that study's levels are settled.", "At a charge of +1, it has 2 Nb at 2.04 to 2.25 Å, where O had 2 Nb at 1.75 to 2.23 Å. At a charge of 0, with one unpaired electron and 67% of the atoms' spin on one Nb, it has 2 Nb at 2.04 to 2.28 Å, where O had 2 Nb at 1.75 to 2.23 Å.", "The defect's own relaxation in DD-RSH-CAM gained 0.06 eV at +1 and 0.10 eV at 0.", "At a charge of 0 the defect can capture a hole from the valence-band top, which frees 4.34 eV. The atoms then move, by 1.1 amu^½ Å in mass-weighted distance, and give 0.89 eV to phonons, so the emission peaks at 3.45 eV. Of that relaxation, 0.31 eV is the correction for the cell's size, mostly for the ions' polarisation beyond it. The motion and its forces are only those within the cell. By the forces that set off that motion, the phonons' mean energy is 101 meV, and so the Huang–Rhys factor is 8.8. That makes the band 0.71 eV wide at half its height in the cold, and 0.72 eV at 300 K. The two states' parabolas cross 3.3 eV up, which is the classical barrier to capture without light. Any error in DD-RSH-CAM's gap passes into these energies. Stiff modes rule the phonons' mean energy, so the Huang–Rhys factor is a lower bound. This hybrid's light wasn't checked against measurement.", "At a charge of −1 the extra electrons spread widely from each of the search's usual starting structures that settled in PBEsol, whose conduction band lies too low. So four distorted starting structures were relaxed again at a k-point where that band lies 0.13 eV higher. None gave a settled structure with those electrons localised in the gap. A DX centre isn't ruled out.", "The levels on the other sites are only for information, and are from r²SCAN's energies in the first supercell, counted from HSE06's valence-band top. On O1 it costs 0.86 eV more in mid-gap, and has (+1/0) at 3.37 eV. On O3 it costs 0.98 eV more in mid-gap, and has (+1/0) at 3.51 eV.", "The remaining notes are on the crystal's structure and ground state.", "The crystal lies 8 meV per atom above another structure of this formula, a measured one (COD 1528678) in space group C2/c."]}, "run_times": {"this_property": ["Our DFT code, r²SCAN DFPT permittivity and Born charges with their ground state (7 atoms, 100 k-points, further k-points of its own for the field's response): 14 s on 16 vCPUs (AMD EPYC).", "Our DFT code, RPA@r²SCAN dielectric matrix at one q-point with its ground state (7 atoms, 6 k-points, 881 empty bands, 150 eV screening cutoff): 12 s on 4 vCPUs (AMD EPYC).", "Our DFT code, DD-RSH-CAM single point (7 atoms, 100 k-points): 22 s on 16 vCPUs (AMD EPYC).", "Our DFT code, DD-RSH-CAM's screened stand-in single point with band energies (7 atoms, 100 k-points, bands at 3 k-points): 26 s on 16 vCPUs (AMD EPYC).", "Our DFT code, r²SCAN single point (7 atoms, 100 k-points): 2 s on 4 vCPUs (AMD EPYC 9R45).", "Our DFT code, HSE06 single point with band energies (7 atoms, 100 k-points, bands at 3 k-points): 19 s on 16 vCPUs (AMD EPYC).", "Our DFT code, r²SCAN single point with band energies (7 atoms, 192 k-points, bands at 4 k-points): 5 s on 4 vCPUs (Intel Xeon Platinum 8488C).", "Our DFT code, r²SCAN DFPT Γ-point phonons, permittivity and Born charges with their ground state (7 atoms, 100 k-points, further k-points of its own for the field's response): 43 s on 4 vCPUs (Intel Xeon 6975P-C).", "pydefect, finite-size charge corrections, 39 runs: 2 to 4 s each on 4 vCPUs (AMD EPYC), summing to 86 s.", "Its runs, timed or not, include those on the perfect crystal, and the semilocal search for the defect's structures."]}}